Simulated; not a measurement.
{"formula": "Y2Ir4Ga3Al", "space_group": "P-4m2", "property": "Bader charges", "method": {"name": "r²SCAN, with Bader's analysis of the density", "program": "our DFT code", "known_error": "In our tests on over 100 crystals, our DFT code's and VASP's mean charges of an element differed by 0.01 e in the median, and by about 0.3 e at most, in perchlorates, where our DFT code's match a calculation with all the electrons."}, "notes": ["Sites are numbered by element in the order of the structure's list, and are given only where an element's atoms differ by 0.05 e or more.", "A Bader charge is not an oxidation state: in a salt it's usually smaller, and in an alloy it also counts how the atoms share the space.", "Our own script averages the atoms' charges, and gives any maximum of the density on a bond between two like atoms of a non-metal or metalloid to those atoms.", "Electrons between the atoms, as in an electride, count as an atom's unless the density has a maximum there.", "The values leave out spin–orbit coupling."], "structure": {"cell": {"a": 4.194, "c": 10.181}, "sites": [["Y", "2g", 0, 0.5, 0.2334], ["Ir", "1a", 0, 0, 0], ["Ir", "1b", 0.5, 0.5, 0], ["Ir", "2g", 0, 0.5, 0.6323], ["Ga", "1c", 0.5, 0.5, 0.5], ["Ga", "2g", 0, 0.5, 0.8722], ["Al", "1d", 0, 0, 0.5]], "relaxed_in": "r²SCAN", "starting_structure": "a calculated one from the Alexandria database"}, "values": {"mean_charges_e": {"Y": 1.86, "Ir": -1.72, "Ga": 0.41, "Al": 1.92}, "charges_of_unlike_sites_e": {"Ir1": -1.13, "Ir2": -1.13, "Ir3": -2.31, "Ga1": 0.47, "Ga2": 0.38}, "mean_basin_volumes_Å3": {"Y": 15.2, "Ir": 25.6, "Ga": 13.2, "Al": 6.8}}, "ground_state": {"method": "r²SCAN", "program": "our DFT code", "energy_above_hull_meV_per_atom": 49, "magnetic_order": "none"}, "run_times": {"this_property": ["Our DFT code, r²SCAN single point with Bader charges (10 atoms, 486 k-points): 36 s on 4 vCPUs (AMD EPYC)."]}}